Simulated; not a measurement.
{"formula": "RbSiH", "space_group": "P2_1/m", "property": "Bader charges", "method": {"name": "r²SCAN+rVV10, with Bader's analysis of the density", "program": "our DFT code", "known_error": "In our tests on over 100 crystals, our DFT code's and VASP's mean charges of an element differed by 0.01 e in the median, and by about 0.3 e at most, in perchlorates, where our DFT code's match a calculation with all the electrons."}, "notes": ["A Bader charge is not an oxidation state: in a salt it's usually smaller, and in an alloy it also counts how the atoms share the space.", "Our own script averages the atoms' charges, and gives any maximum of the density on a bond between two like atoms of a non-metal or metalloid to those atoms."], "caution": "The crystal's structure or ground state is in some doubt; see the notes after the results.", "values": {"mean_charges_e": {"Rb": 0.74, "Si": 0.02, "H": -0.76}, "mean_basin_volumes_Å3": {"Rb": 30.1, "Si": 30.1, "H": 10.6}}, "structure": {"cell": {"a": 5.298, "b": 3.993, "c": 7.13, "beta": 110.05}, "sites": [["Rb", "2e", 0.1689, 0.25, 0.3066], ["Si", "2e", 0.422, 0.25, 0.8922], ["H", "2e", 0.1409, 0.25, 0.9112]], "relaxed_in": "r²SCAN+rVV10", "starting_structure": "a calculated one from the Alexandria database"}, "ground_state": {"method": "r²SCAN+rVV10", "program": "our DFT code", "energy_above_hull_meV_per_atom": 41, "magnetic_order": "none"}, "notes_on_the_results": {"notes": ["The remaining notes are on the crystal's structure and ground state.", "At its size, the gap in r²SCAN+rVV10 is typically 20 to 40% too narrow, by our tests, and can be under half the real one."]}, "run_times": {"this_property": ["Our DFT code, r²SCAN+rVV10 single point with Bader charges (6 atoms, 270 k-points): 7 s on 4 vCPUs (AMD EPYC)."]}}